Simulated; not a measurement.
{"formula": "Cs3Tb2DyS6", "space_group": "C2/m", "property": "point defect", "of": {"defect": "Dy vacancy"}, "method": {"name": "r²SCAN+rVV10 supercell at one k-point, searched from several starting structures in PBEsol, corrected for its size, and set against HSE06's band edges", "program": "VASP 6.6.1, with our DFT code for the band edges and the permittivity, and pydefect 0.10.1 for the correction", "known_error": "This sort of defect wasn't checked systematically, but donors' levels deeper than 0.1 eV were 0.4 eV from measured ones on average, and anion vacancies' 0.6 eV, and localised holes were up to 0.8 eV too deep; formation energies were 0.5 eV off for Schottky and Frenkel pairs, nearly all in halides, and a like calculation of neutral oxygen vacancies was 0.8 eV off."}, "notes": ["Charges from +3 to −3 were calculated, in a supercell of 48 atoms whose images lie 11.7 Å apart. There, at one mean-value k-point, away from Γ, VASP relaxed 48 defect structures with PBEsol, and then, with r²SCAN+rVV10, the best at each charge that the defect held. A relaxation stops, often at its first step in the second functional, once it is predicted to gain under 4 meV more in the first or 8 meV in the second, and that gain is counted. One that runs out of steps may have up to 50 meV left. The size correction (after Kumagai and Oba) uses a static permittivity of 8.8 to 13.4 by axis.", "At a charge of −1 or above, the vacancy's holes can bond the anions around it in many ways. So further starting structures brought those anions together, or moved one towards the empty site. The most promising new structures, if any, were also relaxed in r²SCAN+rVV10, and count where it finds them clearly lower. A still lower one isn't ruled out.", "The remaining notes are on the crystal's structure and ground state.", "Tb and Dy are calculated as trivalent, with their 4f electrons held in the core, so those moments and levels are left out. Their PAW files are pslibrary's, regenerated with an added f projector that was set by agreement with VASP.", "The gap in r²SCAN+rVV10 is usually too narrow, but the 4f levels that are left out, above all Pr's and Tb's, can really lie inside a wide gap, and make the real one narrower still."], "caution": "Some of these results are doubtful; see the notes after them.", "values": {"host_band_gap_eV": 2.99, "stable_charges": [3, 1, -2, -3], "further_charges_may_be_stable": true, "transition_levels": [{"charges": "+3/+1", "above_valence_band_eV": 0.48, "below_conduction_band_eV": 2.51}, {"charges": "+1/-2", "above_valence_band_eV": 1.2, "below_conduction_band_eV": 1.79}, {"charges": "-2/-3", "above_valence_band_eV": 1.51, "below_conduction_band_eV": 1.48, "kind": "hole localised at the defect"}], "formation_energy_with_fermi_level_at_valence_band_top_eV": {"+3": 1.57, "+2": 2.14, "+1": 2.54, "0": 4.04, "-1": 4.96, "-2": 6.13, "-3": 7.64}, "formation_energy_with_fermi_level_in_mid_gap_eV": 3.14, "growth_for_these_energies": {"favours_the_defect": "most", "chemical_potentials_from_elements_at_0_K_eV": {"Dy": -6.08}, "in_equilibrium_with": ["solid CsDyS₂ from the Materials Project", "solid Cs₂S₃ from the Materials Project", "solid Cs₂S₅ from the Materials Project"]}, "opposite_growth": {"chemical_potentials_from_elements_at_0_K_eV": {"Dy": -0.68}, "in_equilibrium_with": ["elemental Cs", "solid CsDyS₂ from the Materials Project", "solid CsTbS₂ from the Materials Project", "solid TbS from the Materials Project"], "adds_to_formation_energy_eV": 5.4}, "unpaired_electrons_outside_4f_shells": {"+3": 0, "+1": 0, "-2": 1, "-3": 0}, "capture_of_a_carrier": {"charge_before": 1, "captures": "electron", "zero_phonon_line_eV": 1.5, "relaxation_energy_eV": 1.4, "mean_phonon_energy_meV": 19, "huang_rhys_factor": 72.9, "classical_barrier_to_nonradiative_capture_eV": 0.0, "emission_peak_if_radiative_eV": null, "emission_width_at_300_K_eV": null}}, "structure": {"cell": {"a": 7.043, "b": 12.2, "c": 8.36, "beta": 106.31}, "sites": [["Cs", "2a", 0, 0, 0], ["Cs", "4g", 0, 0.3331, 0], ["Tb", "4h", 0, 0.1666, 0.5], ["Dy", "2d", 0, 0.5, 0.5], ["S", "4i", 0.2291, 0, 0.6835], ["S", "8j", 0.2271, 0.334, 0.6833]], "relaxed_in": "r²SCAN+rVV10", "starting_structure": "a calculated one from the Alexandria database"}, "ground_state": {"method": "r²SCAN+rVV10", "program": "our DFT code", "energy_above_hull_meV_per_atom": 3, "magnetic_order_without_4f_moments": "none"}, "notes_on_the_results": {"notes": ["Aligned by the mean electrostatic potential, HSE06's valence-band top lies 0.37 eV below r²SCAN+rVV10's, and its conduction-band bottom 0.22 eV above r²SCAN+rVV10's, whose gap is 2.40 eV with the supercell's settings. The 4f electrons of Tb and Dy are held in the core, so any band edge, level or trapping that they would bring is left out. Unless it is said below, a deep level stays put while those edges move, so its depth changes by that edge's shift.", "The level (+3/+1) takes more than one electron at once, but there the charge +2 lies 0.08 eV higher, so near that a negative U isn't shown. The level (+1/−2) takes more than one electron at once (negative U), and there the charge 0 lies 0.30 eV higher and −1 lies 0.03 eV higher. At the level (−2/−3) the hole is localised on a single S (one with 3 Cs and 2 Tb neighbours). Its energy is taken from the orbital that it empties, in the distorted cell with that orbital filled, since r²SCAN would spread it out, and moves with the valence-band top from r²SCAN to HSE06.", "At a charge of −3, its 6 nearest S (at first 2.76 Å away) move about 0.25 Å outwards. At a charge of +1, one S atom nearby moves 2.4 Å, into the empty site, and then has 2 S at 2.11 Å. At a charge of +3, one S atom nearby moves 3.1 Å, into the empty site, and then has 3 S at 2.09 to 2.19 Å. At a charge of −2 the defect has the localised hole. 69% of its orbital is on one S. The S's 2 bonds to Tb, of 2.69 Å, lengthen by 0.13 Å, and its 3 bonds to Cs, of 3.32 to 3.41 Å, lengthen by between 0.05 and 0.12 Å.", "At a charge of −1 it or the atoms near it can rearrange, but the best such structure that was found misses being stable by 0.03 eV where it comes nearest: its 6 nearest S (at first 2.76 Å away) move by up to 0.3 Å outwards and 0.7 Å inwards, and two S have formed a bond of 2.12 Å.", "These energies put the crystal 3 meV per atom above its competing phases of other formulas, which is within the functional's error, so it is taken as level with them, which narrows the chemical potentials' range or fixes them.", "At a charge of +1 the defect can capture an electron from the conduction-band bottom, which frees 1.50 eV. The atoms then move, by 7.6 amu^½ Å in mass-weighted distance, and give 1.40 eV to phonons, so the emission peaks at 0.09 eV. Of that relaxation, 0.20 eV is the correction for the cell's size, mostly for the ions' polarisation beyond it. The motion and its forces are only those within the cell. By the forces that set off that motion, the phonons' mean energy is 19 meV, and so the Huang–Rhys factor is 73. That makes the band 0.39 eV wide at half its height in the cold, and 0.65 eV at 300 K. The two states' parabolas cross 0.00 eV up, which is the classical barrier to capture without light. Any error in HSE06's gap passes into these energies. This capture is at the level (+1/0), 1.50 eV above the valence-band top and 1.50 eV below the conduction-band bottom. That isn't among the levels above, since the state at a charge of 0 misses being stable by 0.30 eV where it comes nearest. In that state, with one unpaired electron and 73% of the atoms' spin on two S, one S atom nearby moves 2.0 Å towards the site, and then has 1 S at 2.06 Å. Stiff modes rule the phonons' mean energy, so the Huang–Rhys factor is a lower bound. By these energies so much of what the capture frees goes to phonons that it would hardly give light, so its peak and width are only for information. In our tests in GaN, this method's emission peaks were 0.15 to 0.9 eV too low.", "With the Fermi level less than 0.45 eV below the conduction-band bottom its energy is below zero, so it would form until it had pushed the Fermi level back.", "The size correction reaches 1.8 eV, so the energy at a charge of −3 is less sure. At a charge of +3 it has in effect become S on Dy's site beside a vacancy of S. No barrier to that change was calculated, so a plain vacancy may persist, with other levels. Only the nearest neighbours are listed, so longer bonds may be left out. HSE06 often makes so wide a gap too narrow, by a few tenths of an eV or, in the widest, by over 2 eV, so levels may lie further from one edge or both than is given, and one just inside the true gap may be missed. The edges' error also passes into the formation energies of charged states, and of those with a shallow or localised carrier."]}, "run_times": {"this_property": ["Our DFT code, r²SCAN single point, 2 runs (12 atoms): 14 s (30 k-points) and 31 s (108 k-points) on 4 vCPUs (Intel Xeon).", "Our DFT code, r²SCAN single point with band energies, 2 runs (12 atoms, 30 k-points): 10 s (bands at 51 k-points) and 17 s (bands at 77 k-points) on 16 vCPUs (Intel Xeon).", "Our DFT code, r²SCAN single point with band energies, 2 runs (12 atoms): 23 s (4×4×4 k-mesh, bands at 4 k-points) and 28 s (30 k-points, bands at 36 k-points) on 4 vCPUs (Intel Xeon).", "Our DFT code, HSE06 single point with band energies (12 atoms, 30 k-points, bands at 3 k-points): 3.1 min on 16 vCPUs (Intel Xeon).", "Our DFT code, r²SCAN DFPT Γ-point phonons, permittivity and Born charges with their ground state (12 atoms, 48 k-points, 4×4×4 k-mesh for the field's response in a reduced basis, 288-point k-mesh for the sum of the electric susceptibility): 9.8 min on 16 vCPUs (Intel Xeon).", "pydefect, finite-size charge corrections, 59 runs: 1 to 3 s each on 4 vCPUs (AMD EPYC), summing to 81 s.", "Its runs, timed or not, include those on the perfect crystal, and any on an element, but not those behind its hull of competing phases."]}}